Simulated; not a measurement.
{"formula": "SrYNiO4", "space_group": "I4mm", "property": "plasma frequency and Fermi velocity", "method": {"name": "r²SCAN+U (U = 2.4 eV on Ni)", "program": "The DFT code and BoltzTraP2 26.3.1", "known_error": "In our tests on 28 metals, its plasma frequencies missed the measured ones by 13% in the median and were mostly too high, most of all in the magnets Fe and FeSn, at 1.7 and 2.6 times the measured."}, "notes": ["BoltzTraP2 interpolated the bands from 556 irreducible k-points. The sums over the Fermi surface are at 300 K, without spin–orbit coupling. The plasma frequency is Drude's, unscreened. All electrons are taken to have one mean free path λ, which isn't calculated. Correlations that make electrons heavier are left out.", "These figures depend on the U, and this method can leave a real Mott insulator metallic.", "These are the figures of the magnetic order that is given, and can change much with that order.", "The remaining notes are on the crystal's structure and ground state.", "r²SCAN+U can choose the wrong magnetic order, or give one to a crystal that really has none."], "caution": "The crystal's structure or ground state is in some doubt; see the notes after the results.", "structure": {"cell": {"a": 3.75, "c": 12.083}, "sites": [["Sr", "2a", 0, 0, 0], ["Y", "2a", 0, 0, 0.2801], ["Ni", "2a", 0, 0, 0.6404], ["O", "2a", 0, 0, 0.4653], ["O", "2a", 0, 0, 0.8047], ["O", "4b", 0, 0.5, 0.1548]], "relaxed_in": "r²SCAN+U (U = 2.4 eV on Ni)", "starting_structure": "a guess, made by putting other elements into another crystal's structure, and relaxing or resizing it with learned potentials"}, "values": {"plasma_frequency_eV": 2.05, "rms_fermi_velocity_1e5_m_per_s": 3.96, "resistivity_times_mean_free_path_1e-16_ohm_m2": 48.6, "lowest_plasma_frequency_eV": 0.82, "highest_plasma_frequency_eV": 2.45, "resistivity_times_mean_free_path_along_best_axis_1e-16_ohm_m2": 34.6, "resistivity_times_mean_free_path_along_worst_axis_1e-16_ohm_m2": 260, "spin_polarisation_of_current_percent": 100}, "ground_state": {"method": "r²SCAN+U", "program": "dft", "energy_above_hull_meV_per_atom": 51, "magnetic_order": "ferromagnetic", "kind_of_order_is_decided_in_this_method": false}, "notes_on_the_results": {"notes": ["The plasma frequency is 2.45 eV in the ab plane and 0.82 along c, with a root mean square of 2.05.", "The resistivity times λ is 34.6 × 10⁻¹⁶ Ω m² in the ab plane and 260 along c, with a harmonic mean of 48.6.", "The mean plasma frequency is 2.05 eV for the majority spin and 0.00 eV for the minority spin, which add in squares. In these sums the two spins have 0.12 and 0.00 states per eV and atom. With one relaxation time, the current's spin polarisation is 100%, in favour of the majority spin.", "The remaining notes are on the crystal's structure and ground state.", "The magnetic order is undecided, since the lowest states are too close to rank with confidence.", "The Ni ions lie on a symmetry axis and, by a rough count from the net moment, may have their d level partly filled, and no run started from a Jahn–Teller distortion that alternates from ion to ion. So r²SCAN+U could have missed a gap that needs such a distortion, or an order of the orbitals or charges.", "The crystal comes out as a metal with its U, which suits insulators: a U favours moments, and an order of charges or orbitals that would open a gap can be missed."]}, "run_times": {"this_property": ["r²SCAN+U single point with band energies, 5 runs (7 atoms, 1,024 k-points, spin-polarised): from 11 s (bands at 89 k-points) to 27 s (bands at 320 k-points) on 16 vCPUs (AMD EPYC), summing to 1.9 min.", "BoltzTraP2, band interpolation and Boltzmann transport, 3 runs (7 atoms, 2 bands): from 4 s (89 irreducible k-points) to 6 s (556 irreducible k-points) on 4 vCPUs (AMD EPYC), summing to 14 s.", "Together these used 31 vCPU-minutes."]}}